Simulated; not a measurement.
{"material": "amorphous Mg₀.₉Er₀.₁O₁.₀₅ on Si", "family": "amorphous insulators on silicon, germanium and other cubic channels", "design": {"channel": "Si", "host": "Mg", "guest": "Er", "share": 0.1, "nitrogen": 0}, "what": "one periodic stack of amorphous Mg₀.₉Er₀.₁O₁.₀₅ and Si(001), with two interfaces", "formula": "Er6Mg58O83Si88", "method": "A stack is periodic, with two abrupt interfaces on Si(001), and has no native oxide, interlayer, hydrogen or fixed charge. The insulator has just enough extra anions to take the electrons of the faces' cut bonds. The insulator was melted and quenched between the faces by the learned potential PET-MAD, with every mass set to 25 u, under restraints that keep the channel whole, its back bonds free of anions, the anions apart and the film unpolarised. Then r²SCAN relaxed it for up to about eight steps at one k-point, with the channel's inner planes held, and lined up the two sides by the potentials at their atoms. The insulator's edges are medians over 6 cells of the glass alone, which PET-MAD quenched and r²SCAN relaxed. They are from PBE0 with 1/ε∞ of exact exchange, in one snapshot of PET-MAD's zero-point and 300 K vibrations. The channel's edges are HSE06's at r²SCAN's lattice, with the valence edge raised as spin–orbit coupling raises r²SCAN's. The code is our DFT code, but for the channel's lattice and spin–orbit shift and the glass's ε∞, which are VASP's.", "check_against_measurements": {"summary": "This method failed its check, against internal photoemission from one group on 12 channels and photoemission from seven groups on silicon. Between channels, a change in the insulator's conduction edge over the channel's valence edge was 0.68 eV off (root mean square), where 0.5 was allowed and predicting no change gives 0.70. A change of insulator was 0.69 eV off for electrons, against 0.64, and 0.87 for holes, against 0.92. Without silica, both were about twice as far off as predicting no change. Against internal photoemission, the conduction edges of insulators other than silica lay 0.5 eV too low on silicon, on average, and 0.5 eV too high on germanium. Barriers for holes were 0.7 eV too high on average, and Al₂O₃'s and HfO₂'s on silicon 0.9 to 2.3 eV too high. Nine of the alloy channels weren't compared, SiGe among them. The channel's gap, which the barrier for electrons subtracts, is unchecked, as are the density, the permittivity and the bonds.", "properties": {}}, "known_limit": "Where our DFT code holds a lanthanide's 4f shell in the core, it uses pslibrary's PAW files with an added f projector. That projector was set by agreement with VASP, so a repeat in VASP isn't wholly independent.", "caveats": ["The potential feels no long-range field, and it sets where the ions near the interface end up, and so the interface's dipole. Melting eight pairs again in r²SCAN moved their mean barriers by up to 0.7 eV, and the standard errors leave that out.", "A stack has a gap if r²SCAN gives it over 0.3 eV at its one k-point. The others are averaged in, and the mean is unsound if they are the majority.", "The learned potential treated Er as Y. DFT has Er with its 4f shell in the core, so the edges leave out any 4f levels.", "By our own rule, a cell is partly crystallised if its cations' strongest Bragg peak is over half a perfect crystal's. Glassy ones have 0.15 to 0.4 of it, and some lie between.", "The hybrid's gaps of these glasses can miss those of real films by about 2 eV either way. Silica's is 9.9 eV against a measured 8.9 (Afanas'ev and Stesmans, 2000)."], "against_photoemission": "This very pair wasn't compared. In the check's MgO on Si, the insulator's conduction edge over the channel's valence edge is 0.80 eV below one group's measured value, and the barrier for holes is 0.31 eV above what follows from that group's gap of the insulator. This design may miss by another amount.", "this_stack": {"electron_barrier_ev": 1.383, "hole_barrier_ev": 3.225, "r2scan_gap_at_one_k_point_ev": 1.083}, "mean_of_all_stacks": {"electron_barrier_ev": 1.345, "hole_barrier_ev": 3.266, "percent_with_a_gap": 100.0}, "partly_crystallised": false, "strongest_bragg_peak_of_the_cations": 0.205, "mean_atom_of_the_channel_faces": {"bonds_to_insulator_anions": 2.0, "bonds_to_insulator_cations": 0.062, "bonds_along_the_face": 0.0, "share_with_under_four_bonds": 0.0}, "largest_force_left_ev_angstrom": 0.371, "quench_ps": 13.8, "structure_from_learned_potential": {"lattice_angstrom": [[10.88, 0.0, 0.0], [0.0, 10.88, 0.0], [0.0, 0.0, 31.292]], "sites_fractional": [["Si", 0.02, 0.025, 0.431], ["Si", 0.2352, 0.2228, 0.4336], ["Si", 0.9812, 0.4834, 0.4316], ["Si", 0.2636, 0.7834, 0.441], ["Si", 0.4925, 0.9728, 0.443], ["Si", 0.7648, 0.2734, 0.4354], ["Si", 0.5203, 0.5297, 0.4367], ["Si", 0.7359, 0.729, 0.4263], ["Si", 0.1298, 0.3729, 0.3922], ["Si", 0.3847, 0.1163, 0.395], ["Si", 0.1304, 0.8803, 0.3912], ["Si", 0.3679, 0.632, 0.3962], ["Si", 0.6189, 0.3777, 0.3931], ["Si", 0.8716, 0.1305, 0.3913], ["Si", 0.6218, 0.8772, 0.3911], ["Si", 0.8788, 0.621, 0.3863], ["Si", 0.0006, 0.2521, 0.3477], ["Si", 0.2559, 0.0025, 0.3479], ["Si", 0.0051, 0.7532, 0.3476], ["Si", 0.2514, 0.5033, 0.3497], ["Si", 0.4997, 0.248, 0.3496], ["Si", 0.7491, 0.0017, 0.3484], ["Si", 0.4959, 0.7494, 0.3487], ["Si", 0.7464, 0.4959, 0.3466], ["Si", 0.125, 0.125, 0.3042], ["Si", 0.375, 0.375, 0.3042], ["Si", 0.125, 0.625, 0.3042], ["Si", 0.375, 0.875, 0.3042], ["Si", 0.625, 0.125, 0.3042], ["Si", 0.875, 0.375, 0.3042], ["Si", 0.625, 0.625, 0.3042], ["Si", 0.875, 0.875, 0.3042], ["Si", 0.0, 0.0, 0.2608], ["Si", 0.25, 0.25, 0.2608], ["Si", 0.0, 0.5, 0.2608], ["Si", 0.25, 0.75, 0.2608], ["Si", 0.5, 0.0, 0.2608], ["Si", 0.75, 0.25, 0.2608], ["Si", 0.5, 0.5, 0.2608], ["Si", 0.75, 0.75, 0.2608], ["Si", 0.125, 0.375, 0.2173], ["Si", 0.375, 0.125, 0.2173], ["Si", 0.125, 0.875, 0.2173], ["Si", 0.375, 0.625, 0.2173], ["Si", 0.625, 0.375, 0.2173], ["Si", 0.875, 0.125, 0.2173], ["Si", 0.625, 0.875, 0.2173], ["Si", 0.875, 0.625, 0.2173], ["Si", 0.0, 0.25, 0.1738], ["Si", 0.25, 0.0, 0.1738], ["Si", 0.0, 0.75, 0.1738], ["Si", 0.25, 0.5, 0.1738], ["Si", 0.5, 0.25, 0.1738], ["Si", 0.75, 0.0, 0.1738], ["Si", 0.5, 0.75, 0.1738], ["Si", 0.75, 0.5, 0.1738], ["Si", 0.125, 0.125, 0.1304], ["Si", 0.375, 0.375, 0.1304], ["Si", 0.125, 0.625, 0.1304], ["Si", 0.375, 0.875, 0.1304], ["Si", 0.625, 0.125, 0.1304], ["Si", 0.875, 0.375, 0.1304], ["Si", 0.625, 0.625, 0.1304], ["Si", 0.875, 0.875, 0.1304], ["Si", 0.005, 0.9927, 0.0875], ["Si", 0.2509, 0.2537, 0.0858], ["Si", 0.0009, 0.4997, 0.0857], ["Si", 0.2523, 0.7526, 0.0854], ["Si", 0.4949, 0.0033, 0.0863], ["Si", 0.7489, 0.2528, 0.0871], ["Si", 0.5, 0.498, 0.0864], ["Si", 0.7534, 0.7515, 0.0868], ["Si", 0.1261, 0.3758, 0.0406], ["Si", 0.3784, 0.1348, 0.041], ["Si", 0.1311, 0.8792, 0.0398], ["Si", 0.3784, 0.6244, 0.0426], ["Si", 0.6261, 0.3773, 0.0417], ["Si", 0.8777, 0.1202, 0.0483], ["Si", 0.6234, 0.8766, 0.045], ["Si", 0.8838, 0.6334, 0.0423], ["Si", 0.0096, 0.2251, 0.003], ["Si", 0.2322, 0.0328, 0.9982], ["Si", 0.0305, 0.7328, 0.9954], ["Si", 0.2374, 0.5206, 0.9981], ["Si", 0.528, 0.2339, 0.9953], ["Si", 0.7331, 0.0215, 0.0053], ["Si", 0.5287, 0.7279, 0.0017], ["Si", 0.7401, 0.5226, 0.0028], ["O", 0.3609, 0.4393, 0.8715], ["Er", 0.5457, 0.362, 0.8828], ["Mg", 0.8366, 0.7387, 0.8463], ["O", 0.1177, 0.1291, 0.9833], ["Mg", 0.9527, 0.0826, 0.5239], ["Mg", 0.7235, 0.6168, 0.916], ["Mg", 0.3476, 0.7775, 0.6582], ["O", 0.0692, 0.3883, 0.6181], ["O", 0.7852, 0.0664, 0.5461], ["O", 0.4448, 0.3692, 0.6411], ["O", 0.2803, 0.7412, 0.8931], ["O", 0.3003, 0.9952, 0.9548], ["Mg", 0.7549, 0.5725, 0.6776], ["O", 0.4376, 0.6605, 0.7007], ["O", 0.2068, 0.9992, 0.8257], ["O", 0.7324, 0.2422, 0.4848], ["Er", 0.587, 0.3056, 0.6838], ["Mg", 0.8162, 0.1077, 0.6062], ["Mg", 0.8885, 0.4022, 0.9134], ["O", 0.7473, 0.7415, 0.7004], ["O", 0.0093, 0.8059, 0.8556], ["Mg", 0.0022, 0.7031, 0.7004], ["Mg", 0.5735, 0.4842, 0.7682], ["Mg", 0.545, 0.6708, 0.8334], ["O", 0.0642, 0.9706, 0.5583], ["O", 0.2534, 0.4441, 0.5378], ["Mg", 0.8778, 0.6393, 0.5077], ["Mg", 0.8917, 0.9681, 0.7623], ["Mg", 0.2992, 0.297, 0.7407], ["Mg", 0.0673, 0.1819, 0.9148], ["O", 0.894, 0.7844, 0.5447], ["O", 0.0137, 0.5458, 0.478], ["O", 0.8207, 0.8472, 0.7972], ["O", 0.5643, 0.5693, 0.8897], ["O", 0.5324, 0.1107, 0.693], ["O", 0.507, 0.8698, 0.6471], ["Mg", 0.6163, 0.1531, 0.5296], ["O", 0.6337, 0.6256, 0.438], ["O", 0.5202, 0.0638, 0.583], ["Mg", 0.2655, 0.1711, 0.8356], ["O", 0.9658, 0.0986, 0.7966], ["O", 0.9428, 0.059, 0.8928], ["Mg", 0.8732, 0.173, 0.687], ["Mg", 0.6028, 0.025, 0.6404], ["O", 0.1952, 0.3193, 0.8003], ["O", 0.0159, 0.8027, 0.6415], ["O", 0.8544, 0.5582, 0.8754], ["O", 0.6382, 0.3632, 0.819], ["O", 0.2953, 0.8526, 0.5936], ["Mg", 0.0471, 0.8457, 0.5127], ["Mg", 0.8877, 0.4434, 0.7429], ["O", 0.2241, 0.7781, 0.7788], ["O", 0.9875, 0.0962, 0.6397], ["Mg", 0.3849, 0.5922, 0.9069], ["Mg", 0.072, 0.4091, 0.6811], ["Er", 0.805, 0.2025, 0.8255], ["O", 0.292, 0.4861, 0.9517], ["Mg", 0.4757, 0.8679, 0.5861], ["Mg", 0.6255, 0.0197, 0.7415], ["O", 0.7362, 0.2116, 0.6469], ["Mg", 0.4304, 0.2351, 0.5947], ["O", 0.7867, 0.4834, 0.9561], ["Mg", 0.8105, 0.1445, 0.9295], ["O", 0.8986, 0.3716, 0.803], ["Mg", 0.6304, 0.8857, 0.9271], ["Mg", 0.4024, 0.3759, 0.5105], ["Mg", 0.9297, 0.8847, 0.5948], ["O", 0.6453, 0.0954, 0.7986], ["Mg", 0.185, 0.9415, 0.754], ["O", 0.507, 0.9878, 0.9027], ["O", 0.9343, 0.2523, 0.9589], ["O", 0.5691, 0.008, 0.486], ["O", 0.4952, 0.7796, 0.9546], ["Er", 0.9231, 0.5263, 0.6024], ["Mg", 0.5316, 0.2354, 0.7956], ["O", 0.052, 0.3565, 0.8922], ["O", 0.9682, 0.9689, 0.4754], ["O", 0.7072, 0.4529, 0.7211], ["Mg", 0.076, 0.2123, 0.7635], ["O", 0.7578, 0.272, 0.8902], ["O", 0.4977, 0.8917, 0.7395], ["Mg", 0.2868, 0.8354, 0.8351], ["O", 0.6456, 0.1371, 0.9882], ["O", 0.6393, 0.6307, 0.9882], ["O", 0.2901, 0.2674, 0.4791], ["O", 0.7902, 0.7641, 0.4728], ["O", 0.4655, 0.8315, 0.8309], ["O", 0.4767, 0.3295, 0.7469], ["O", 0.7209, 0.5372, 0.6186], ["Mg", 0.7895, 0.7102, 0.7609], ["Mg", 0.3747, 0.8678, 0.9216], ["Mg", 0.0891, 0.9547, 0.6702], ["O", 0.1214, 0.1294, 0.448], ["O", 0.879, 0.3766, 0.4473], ["O", 0.7522, 0.7908, 0.8986], ["Mg", 0.9018, 0.8867, 0.9154], ["O", 0.2633, 0.6198, 0.6347], ["O", 0.1368, 0.5728, 0.8378], ["O", 0.4915, 0.5054, 0.4862], ["O", 0.1289, 0.6208, 0.9888], ["O", 0.2299, 0.4225, 0.7057], ["O", 0.3766, 0.8779, 0.4548], ["O", 0.5288, 0.3174, 0.549], ["Er", 0.6161, 0.5341, 0.5617], ["Mg", 0.0337, 0.9843, 0.8423], ["Mg", 0.0531, 0.4154, 0.8333], ["Mg", 0.2929, 0.4937, 0.8166], ["O", 0.7731, 0.9406, 0.6231], ["Mg", 0.3948, 0.1253, 0.9146], ["O", 0.4473, 0.1803, 0.8474], ["O", 0.0036, 0.7721, 0.9466], ["Mg", 0.2305, 0.3717, 0.906], ["O", 0.2363, 0.1215, 0.7399], ["Mg", 0.0761, 0.2159, 0.603], ["Mg", 0.832, 0.8906, 0.6792], ["O", 0.9743, 0.295, 0.7176], ["O", 0.4835, 0.263, 0.9467], ["Mg", 0.0721, 0.6958, 0.7978], ["Mg", 0.7734, 0.482, 0.8281], ["O", 0.9525, 0.6219, 0.7567], ["O", 0.8073, 0.4989, 0.5382], ["O", 0.7901, 0.0314, 0.7161], ["O", 0.6916, 0.6173, 0.8007], ["Mg", 0.1625, 0.5819, 0.5123], ["Mg", 0.3556, 0.5131, 0.6756], ["Mg", 0.158, 0.7389, 0.6054], ["O", 0.1857, 0.7472, 0.4845], ["Mg", 0.8653, 0.3463, 0.5119], ["Mg", 0.3958, 0.736, 0.7592], ["Mg", 0.5694, 0.7808, 0.6955], ["O", 0.2372, 0.1939, 0.8979], ["O", 0.2455, 0.1854, 0.5789], ["Mg", 0.387, 0.0119, 0.7065], ["O", 0.94, 0.5445, 0.6733], ["O", 0.0008, 0.2505, 0.5396], ["O", 0.2511, 0.9058, 0.69], ["Mg", 0.1786, 0.2804, 0.5286], ["O", 0.0814, 0.6159, 0.5676], ["O", 0.0068, 0.8883, 0.7224], ["O", 0.5878, 0.7445, 0.5552], ["Er", 0.7127, 0.8758, 0.5268], ["Mg", 0.2342, 0.007, 0.5746], ["Mg", 0.5271, 0.9992, 0.8396], ["O", 0.7773, 0.9764, 0.9572], ["Mg", 0.2077, 0.4909, 0.596], ["Mg", 0.104, 0.6902, 0.8904], ["O", 0.4339, 0.5827, 0.793]]}, "structure_after_r2scan": {"lattice_angstrom": [[10.88, 0.0, 0.0], [0.0, 10.88, 0.0], [0.0, 0.0, 31.292]], "sites_fractional": [["Si", 0.024, 0.0245, 0.4314], ["Si", 0.2354, 0.2283, 0.4319], ["Si", 0.9844, 0.4911, 0.4299], ["Si", 0.2638, 0.7829, 0.4403], ["Si", 0.4886, 0.9754, 0.442], ["Si", 0.7692, 0.2774, 0.431], ["Si", 0.524, 0.5295, 0.4368], ["Si", 0.7382, 0.7332, 0.4333], ["Si", 0.1309, 0.3774, 0.3909], ["Si", 0.3846, 0.1191, 0.3944], ["Si", 0.1315, 0.8802, 0.391], ["Si", 0.3702, 0.632, 0.3969], ["Si", 0.619, 0.3805, 0.3916], ["Si", 0.8742, 0.1276, 0.3908], ["Si", 0.6245, 0.8769, 0.3937], ["Si", 0.8785, 0.6321, 0.3886], ["Si", 0.0013, 0.2525, 0.3473], ["Si", 0.2563, 0.0032, 0.3476], ["Si", 0.0059, 0.755, 0.3473], ["Si", 0.2542, 0.5055, 0.349], ["Si", 0.5002, 0.2489, 0.3487], ["Si", 0.7485, 0.0001, 0.3486], ["Si", 0.4986, 0.7507, 0.3495], ["Si", 0.7502, 0.5014, 0.3473], ["Si", 0.125, 0.125, 0.3042], ["Si", 0.375, 0.375, 0.3042], ["Si", 0.125, 0.625, 0.3042], ["Si", 0.375, 0.875, 0.3042], ["Si", 0.625, 0.125, 0.3042], ["Si", 0.875, 0.375, 0.3042], ["Si", 0.625, 0.625, 0.3042], ["Si", 0.875, 0.875, 0.3042], ["Si", 0.0, 0.0, 0.2608], ["Si", 0.25, 0.25, 0.2608], ["Si", 0.0, 0.5, 0.2608], ["Si", 0.25, 0.75, 0.2608], ["Si", 0.5, 0.0, 0.2608], ["Si", 0.75, 0.25, 0.2608], ["Si", 0.5, 0.5, 0.2608], ["Si", 0.75, 0.75, 0.2608], ["Si", 0.125, 0.375, 0.2173], ["Si", 0.375, 0.125, 0.2173], ["Si", 0.125, 0.875, 0.2173], ["Si", 0.375, 0.625, 0.2173], ["Si", 0.625, 0.375, 0.2173], ["Si", 0.875, 0.125, 0.2173], ["Si", 0.625, 0.875, 0.2173], ["Si", 0.875, 0.625, 0.2173], ["Si", 0.0, 0.25, 0.1738], ["Si", 0.25, 0.0, 0.1738], ["Si", 0.0, 0.75, 0.1738], ["Si", 0.25, 0.5, 0.1738], ["Si", 0.5, 0.25, 0.1738], ["Si", 0.75, 0.0, 0.1738], ["Si", 0.5, 0.75, 0.1738], ["Si", 0.75, 0.5, 0.1738], ["Si", 0.125, 0.125, 0.1304], ["Si", 0.375, 0.375, 0.1304], ["Si", 0.125, 0.625, 0.1304], ["Si", 0.375, 0.875, 0.1304], ["Si", 0.625, 0.125, 0.1304], ["Si", 0.875, 0.375, 0.1304], ["Si", 0.625, 0.625, 0.1304], ["Si", 0.875, 0.875, 0.1304], ["Si", 0.0038, 0.9922, 0.0875], ["Si", 0.2496, 0.2526, 0.0855], ["Si", 0.0001, 0.499, 0.0859], ["Si", 0.2516, 0.7507, 0.0854], ["Si", 0.4944, 0.0023, 0.0863], ["Si", 0.7477, 0.2509, 0.0866], ["Si", 0.5007, 0.4955, 0.0864], ["Si", 0.7534, 0.75, 0.0869], ["Si", 0.1184, 0.3697, 0.0403], ["Si", 0.3735, 0.13, 0.0405], ["Si", 0.1259, 0.8739, 0.0399], ["Si", 0.3736, 0.617, 0.0429], ["Si", 0.6217, 0.3712, 0.0404], ["Si", 0.8708, 0.1133, 0.0477], ["Si", 0.618, 0.8696, 0.0452], ["Si", 0.8798, 0.6285, 0.0421], ["Si", 0.0015, 0.2171, 0.0024], ["Si", 0.226, 0.0266, 0.9986], ["Si", 0.0257, 0.7262, 0.9954], ["Si", 0.231, 0.5127, 0.9985], ["Si", 0.521, 0.2265, 0.9939], ["Si", 0.7252, 0.0127, 0.0046], ["Si", 0.5231, 0.7193, 0.0023], ["Si", 0.7364, 0.5168, 0.0026], ["O", 0.3455, 0.422, 0.8706], ["Er", 0.5287, 0.3447, 0.8801], ["Mg", 0.8209, 0.7257, 0.8444], ["O", 0.1119, 0.1228, 0.9834], ["Mg", 0.9328, 0.0969, 0.5204], ["Mg", 0.7099, 0.6028, 0.915], ["Mg", 0.3188, 0.7514, 0.6636], ["O", 0.0501, 0.3621, 0.6179], ["O", 0.7662, 0.0744, 0.545], ["O", 0.4279, 0.3582, 0.6415], ["O", 0.2697, 0.7256, 0.8918], ["O", 0.2917, 0.9856, 0.9549], ["Mg", 0.7372, 0.5525, 0.6742], ["O", 0.4156, 0.6381, 0.7026], ["O", 0.1904, 0.9846, 0.8253], ["O", 0.7404, 0.249, 0.481], ["Er", 0.5671, 0.289, 0.682], ["Mg", 0.7697, 0.1086, 0.606], ["Mg", 0.8752, 0.3899, 0.9122], ["O", 0.7261, 0.7248, 0.6964], ["O", 0.9922, 0.7936, 0.8541], ["Mg", 0.9747, 0.6913, 0.6993], ["Mg", 0.5543, 0.4674, 0.7658], ["Mg", 0.5292, 0.6508, 0.832], ["O", 0.0612, 0.0216, 0.5613], ["O", 0.249, 0.4496, 0.5388], ["Mg", 0.9, 0.6549, 0.5174], ["Mg", 0.8721, 0.9498, 0.7603], ["Mg", 0.2796, 0.2819, 0.7402], ["Mg", 0.0547, 0.168, 0.9141], ["O", 0.9094, 0.8137, 0.5494], ["O", 0.0114, 0.5393, 0.4788], ["O", 0.7936, 0.8316, 0.7952], ["O", 0.5509, 0.5505, 0.8886], ["O", 0.5134, 0.0899, 0.6852], ["O", 0.4706, 0.8185, 0.6373], ["Mg", 0.6173, 0.165, 0.5189], ["O", 0.6373, 0.625, 0.4395], ["O", 0.4459, 0.0413, 0.5844], ["Mg", 0.2505, 0.1578, 0.8352], ["O", 0.9424, 0.0844, 0.796], ["O", 0.9314, 0.0448, 0.8927], ["Mg", 0.8561, 0.1601, 0.6852], ["Mg", 0.5426, 0.9827, 0.6329], ["O", 0.1769, 0.3034, 0.7998], ["O", 0.9808, 0.8063, 0.6443], ["O", 0.8382, 0.5438, 0.8732], ["O", 0.622, 0.3439, 0.8175], ["O", 0.2367, 0.836, 0.5716], ["Mg", 0.081, 0.875, 0.5215], ["Mg", 0.8662, 0.4275, 0.7417], ["O", 0.2149, 0.764, 0.7783], ["O", 0.9562, 0.074, 0.6386], ["Mg", 0.3719, 0.5734, 0.9062], ["Mg", 0.0524, 0.3909, 0.6799], ["Er", 0.7841, 0.1904, 0.8233], ["O", 0.2818, 0.4727, 0.9518], ["Mg", 0.4256, 0.8156, 0.5767], ["Mg", 0.6094, 0.0023, 0.7348], ["O", 0.7298, 0.2279, 0.6474], ["Mg", 0.4131, 0.2338, 0.5929], ["O", 0.7832, 0.4768, 0.9559], ["Mg", 0.8004, 0.1333, 0.9282], ["O", 0.8806, 0.3551, 0.802], ["Mg", 0.6173, 0.8742, 0.9262], ["Mg", 0.3958, 0.3765, 0.5109], ["Mg", 0.9394, 0.925, 0.5972], ["O", 0.6297, 0.0799, 0.7933], ["Mg", 0.1672, 0.9308, 0.7597], ["O", 0.4892, 0.9651, 0.8983], ["O", 0.9245, 0.2396, 0.9581], ["O", 0.5606, 0.0182, 0.4849], ["O", 0.4853, 0.7708, 0.9555], ["Er", 0.9016, 0.4886, 0.6012], ["Mg", 0.5151, 0.2181, 0.7933], ["O", 0.0397, 0.3449, 0.8917], ["O", 0.9807, 0.9724, 0.4775], ["O", 0.6867, 0.4362, 0.7191], ["Mg", 0.0538, 0.1997, 0.7638], ["O", 0.7443, 0.2576, 0.8882], ["O", 0.4777, 0.8771, 0.7314], ["Mg", 0.2749, 0.8199, 0.8345], ["O", 0.6377, 0.1285, 0.9876], ["O", 0.6347, 0.6243, 0.9877], ["O", 0.2841, 0.2754, 0.4779], ["O", 0.7841, 0.7638, 0.4813], ["O", 0.4516, 0.8125, 0.8227], ["O", 0.4589, 0.3088, 0.7445], ["O", 0.7057, 0.5246, 0.6148], ["Mg", 0.7647, 0.6953, 0.7585], ["Mg", 0.3588, 0.8517, 0.9232], ["Mg", 0.0647, 0.9449, 0.6758], ["O", 0.1244, 0.1321, 0.4453], ["O", 0.8801, 0.3826, 0.441], ["O", 0.7382, 0.7769, 0.8977], ["Mg", 0.8891, 0.8723, 0.9146], ["O", 0.2323, 0.6101, 0.6349], ["O", 0.1195, 0.561, 0.8356], ["O", 0.4962, 0.4989, 0.4863], ["O", 0.129, 0.6189, 0.9882], ["O", 0.2089, 0.4058, 0.7055], ["O", 0.3743, 0.8798, 0.4548], ["O", 0.5232, 0.3054, 0.5471], ["Er", 0.6144, 0.5321, 0.5555], ["Mg", 0.0155, 0.972, 0.8413], ["Mg", 0.0343, 0.4036, 0.8327], ["Mg", 0.2749, 0.4777, 0.816], ["O", 0.7277, 0.9333, 0.6142], ["Mg", 0.3838, 0.1087, 0.9126], ["O", 0.4339, 0.165, 0.8458], ["O", 0.9944, 0.7624, 0.9464], ["Mg", 0.2174, 0.3565, 0.9064], ["O", 0.2203, 0.1042, 0.7396], ["Mg", 0.0585, 0.1883, 0.5971], ["Mg", 0.7979, 0.8709, 0.6679], ["O", 0.9556, 0.279, 0.7175], ["O", 0.4766, 0.2491, 0.9444], ["Mg", 0.0579, 0.6832, 0.7936], ["Mg", 0.7548, 0.4668, 0.8266], ["O", 0.9297, 0.6079, 0.755], ["O", 0.8022, 0.5083, 0.5358], ["O", 0.778, 0.0067, 0.7104], ["O", 0.6713, 0.5976, 0.798], ["Mg", 0.157, 0.5849, 0.5137], ["Mg", 0.3352, 0.4937, 0.6753], ["Mg", 0.119, 0.7264, 0.605], ["O", 0.1858, 0.7452, 0.4835], ["Mg", 0.8708, 0.3695, 0.5052], ["Mg", 0.3876, 0.7232, 0.7611], ["Mg", 0.5455, 0.7551, 0.6898], ["O", 0.2248, 0.179, 0.8974], ["O", 0.2362, 0.2004, 0.5779], ["Mg", 0.3592, 0.0069, 0.7049], ["O", 0.9233, 0.5314, 0.6702], ["O", 0.9891, 0.2647, 0.5342], ["O", 0.2346, 0.903, 0.6789], ["Mg", 0.1685, 0.2853, 0.5271], ["O", 0.0469, 0.5969, 0.5669], ["O", 0.0104, 0.8719, 0.7306], ["O", 0.5736, 0.7322, 0.5517], ["Er", 0.7136, 0.8724, 0.538], ["Mg", 0.2576, 0.0192, 0.5773], ["Mg", 0.5144, 0.9789, 0.8352], ["O", 0.7653, 0.9654, 0.9561], ["Mg", 0.1841, 0.4736, 0.5965], ["Mg", 0.0904, 0.6768, 0.8875], ["O", 0.4169, 0.5621, 0.793]]}, "definitions": "The barrier for holes is the channel's valence edge less the insulator's, and that for electrons is the insulator's conduction edge less the channel's. By our own rule, the glass's valence edge passes over one filled level for every 20 anions, which in oxides usually puts it 0.2 to 0.7 eV under the highest, and with nitrogen can put it further. Its conduction edge passes over up to as many empty levels that are spread over fewer than ten atoms.", "run_times": ["r²SCAN and HSE06 on the channel's crystal in our DFT code (8 atoms): 26 s on 16 vCPUs (Intel Xeon).", "melt, quench and vibrations of the glass with PET-MAD, 6 runs (127 atoms): 2,416 to 4,914 s each on 4 vCPUs (AMD EPYC).", "r²SCAN relaxation of the glass in our DFT code, 6 runs (127 atoms): 171 to 500 s each on 16 vCPUs (AMD EPYC, Intel Xeon).", "levels of the glass in our DFT code, once with HSE06 and twice with dielectric-dependent PBE0, 6 runs (127 atoms): 329 to 1,251 s each on 16 vCPUs (AMD EPYC, Intel Xeon).", "melt and quench of the insulator on the channel with PET-MAD, 10 runs (235 atoms): 672 to 1,534 s each on 16 vCPUs (AMD EPYC, Intel Xeon).", "r²SCAN relaxation of the stack in our DFT code, 10 runs (235 atoms): 161 to 289 s each on 16 vCPUs (AMD EPYC, Intel Xeon)."]}